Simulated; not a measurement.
{"material": "amorphous SiO₂/largely crystalline HfO₂ with an oxide layer of 50% Ce and 50% Ga", "family": "dipole layers between amorphous silica and largely crystalline hafnia", "design": {"dopant": "Ce", "codopant": "Ga", "share": 50}, "added_cations_1e14_per_cm2": {"Ce": 3.63, "Ga": 3.63}, "method": "Learned potentials made this structure. NEP89 quenched the two films, and PET-MAD relaxed them, and then, with every mass set to 25 u, melted the middle of the stack at 5000 K, held it at 3200 K for 4.5 ps, cooled it to 1400 K in 9 ps and then to 100 K, and relaxed it. r²SCAN at 500 eV (PAW, Γ point, dipole correction) then relaxed it for up to 12 steps, towards 0.12 eV/Å. Atoms tagged 0 stayed where the potentials put them, and those tagged 2 moved as one body. The undoped stacks' and crystalline oxides' values were calculated beforehand in the DFT code, with the same PAW files. A threshold shift is the vacuum step of a blank, which is the same stack with a layer of HfO₂, less this stack's.", "check_against_measurements": "This method missed its check: for six elements, differences between mean shifts were 0.32 V off, where 0.25 was allowed and predicting no change gives 0.44. That supports a large change's direction, and not its size. The other quantities are unchecked. No measured shift was compared for Ce. No measured shift was compared for Ga.", "limits": "There is no silicon channel, gate metal or fixed charge, and the layer was put at the interface by hand. The potentials have no explicit long-range electrostatics. PET-MAD's energies favour large dipoles more than r²SCAN's do, so it probably exaggerates differences between layers. The slab's free faces can set its gap. The melt's height is fixed by an assumed volume for each oxide, which the added thickness mostly repeats.", "note": "This is one small glass. Its step scatters from glass to glass by 0.6 to 1.2 V, depending on the layer, so only the mean of many is a prediction. A state's shares are as the DFT code divides it among the atoms, and another division would give other shares.", "zero_of_the_shifts": "The blank only adds HfO₂ to HfO₂, which should shift nothing, yet its vacuum step lies 0.26 ± 0.05 V from that of the stack with no layer, for an unknown cause. So the zero of these shifts is unsure by about that much, and those from the blank were mostly more negative than the measured ones. This layer's mean shift is negative from the blank and positive from the stack with no layer, so the calculation doesn't show which way it moves a threshold.", "threshold_shift_of_all_cells_V": {"mean": -0.253, "standard_error": 0.059, "cells": 126, "mean_from_the_stack_with_no_layer": 0.024}, "r2SCAN": {"vacuum_step_hafnia_less_silica_eV": -0.542, "slab_gap_eV": 0.278, "highest_filled_state_shares": {"Si": 0.0, "O": 0.96, "Hf": 0.04, "Ce": 0.0, "Ga": 0.0}, "lowest_empty_state_shares": {"Si": 0.0, "O": 0.05, "Hf": 0.0, "Ce": 0.95, "Ga": 0.0}, "threshold_shift_V": -1.253, "largest_force_left_eV_per_angstrom": 0.097, "dopants": {"Ce": {"effective_coordination_number": 3.98, "oxygen_bond_angstrom": 2.17, "share_of_its_oxygens_on_Si": 0.47, "share_of_its_oxygens_on_Hf": 0.59}, "Ga": {"effective_coordination_number": 4.17, "oxygen_bond_angstrom": 1.875, "share_of_its_oxygens_on_Si": 0.2, "share_of_its_oxygens_on_Hf": 0.73}}, "Si_O_Si_bridges": 41, "oxygens_on_one_Si": 15, "O_O_bonds": 0}, "structure_from_the_learned_potentials": {"cell_angstrom": [10.5, 10.5, 29.0], "elements": "Si O O Si O O Si O O O O O O O O O O O Si Si O Si O O O O Si Si O O Si O O Si Si O Si O Si Si O O O O Si Si O O O O O O O Si Si O O O Si Si Si O O Si O O O Si O O O Si O O O O Hf O O O O Hf O O O O Hf O O O O O O Hf O Hf O O Hf O O O O Hf Hf Hf Hf Hf O Hf Hf Hf Hf O Hf Hf Hf O Hf O O O O Hf O Hf O O O O O O O O O O Hf O O Hf O Hf O O O O O Ce Ce O O O Ce O O O O Ce Ga Ga Ga O Ga O O O", "tags": "0010011010001101100100001001101110110010011110000110110111001001011101011112112111121122221212222122122211212111212211221112211122121222112221121111111111111111111111", "positions_angstrom": [[9.808, 4.388, 6.042], [6.827, 3.411, 7.836], [0.102, 2.969, 14.23], [0.954, 9.727, 6.49], [6.502, 7.398, 5.494], [4.972, 6.664, 9.807], [2.99, 4.537, 9.346], [2.878, 5.903, 8.398], [8.262, 7.602, 9.827], [0.759, 0.532, 5.504], [5.803, 4.938, 6.046], [9.678, 7.114, 7.498], [8.216, 5.92, 11.461], [5.05, 9.691, 10.347], [9.866, 4.404, 7.657], [3.134, 8.43, 9.194], [2.681, 9.732, 11.458], [4.779, 7.23, 7.331], [6.358, 0.833, 6.478], [8.947, 10.277, 11.081], [8.28, 4.0, 5.648], [10.03, 7.358, 5.934], [0.396, 3.266, 5.549], [7.738, 0.859, 7.376], [6.666, 4.057, 10.417], [0.888, 8.255, 5.808], [6.811, 3.658, 6.24], [10.419, 8.191, 13.486], [10.312, 6.883, 12.427], [4.859, 0.7, 7.194], [10.421, 4.631, 9.179], [8.965, 8.688, 13.962], [5.353, 1.044, 12.214], [3.263, 0.778, 7.628], [5.884, 3.233, 9.174], [3.329, 4.713, 10.934], [3.914, 7.117, 8.674], [10.159, 9.804, 7.512], [5.959, 0.488, 10.858], [6.037, 6.415, 6.689], [4.265, 3.652, 8.655], [4.145, 3.82, 13.461], [5.954, 1.679, 9.725], [1.439, 4.005, 9.252], [3.434, 4.996, 12.567], [0.844, 1.93, 6.354], [7.196, 6.24, 7.848], [6.655, 10.052, 5.496], [10.175, 5.834, 5.368], [3.472, 9.749, 14.061], [10.39, 6.138, 9.9], [2.39, 1.992, 6.917], [9.674, 8.796, 11.251], [3.44, 9.762, 10.061], [7.415, 8.677, 5.891], [9.36, 0.8, 12.221], [9.305, 3.833, 10.051], [3.168, 0.648, 9.247], [9.21, 0.554, 8.023], [8.287, 7.394, 8.266], [2.316, 10.219, 12.963], [6.299, 2.237, 5.633], [8.869, 8.301, 5.246], [9.484, 7.074, 10.95], [10.222, 1.77, 7.554], [8.159, 5.224, 15.029], [7.311, 10.103, 11.088], [8.175, 4.272, 11.129], [7.6, 8.695, 7.533], [9.192, 0.425, 9.612], [2.43, 9.941, 7.158], [3.216, 5.294, 16.733], [4.957, 2.32, 19.213], [0.968, 9.403, 13.319], [2.732, 5.181, 20.087], [6.247, 8.981, 23.742], [8.273, 6.592, 16.877], [10.225, 5.862, 16.733], [2.749, 8.984, 23.744], [9.21, 0.769, 15.14], [1.535, 2.779, 18.903], [0.938, 7.68, 16.647], [4.366, 4.632, 17.639], [4.493, 6.579, 21.74], [7.862, 2.307, 19.126], [1.801, 1.402, 15.843], [4.492, 2.581, 23.316], [9.745, 6.542, 23.701], [0.995, 9.303, 21.931], [2.745, 3.729, 23.754], [1.917, 4.72, 13.227], [6.243, 1.288, 23.687], [6.086, 10.122, 14.961], [2.746, 10.418, 22.211], [0.988, 1.333, 21.731], [6.247, 10.419, 22.214], [4.491, 1.328, 21.73], [6.197, 4.873, 20.094], [9.746, 10.423, 22.217], [9.747, 8.986, 23.749], [9.966, 3.035, 16.975], [4.496, 9.301, 21.925], [7.996, 1.332, 21.735], [4.497, 7.835, 23.321], [0.577, 4.238, 17.931], [7.965, 4.184, 19.374], [0.993, 2.581, 23.321], [4.454, 4.089, 19.573], [6.24, 3.73, 23.744], [3.354, 0.164, 16.04], [1.01, 1.012, 19.567], [6.408, 1.109, 18.473], [7.998, 7.835, 23.321], [9.827, 10.413, 20.122], [6.244, 5.169, 22.22], [2.744, 5.17, 22.226], [9.249, 9.237, 18.566], [6.918, 7.756, 15.897], [0.996, 7.837, 23.326], [9.743, 1.29, 23.692], [0.602, 7.244, 14.678], [3.565, 8.09, 19.418], [2.165, 4.194, 16.122], [9.745, 5.172, 22.227], [7.999, 6.581, 21.739], [2.455, 2.843, 14.282], [0.24, 0.263, 17.809], [7.151, 2.282, 14.15], [7.996, 4.055, 21.934], [7.999, 9.304, 21.928], [2.49, 8.87, 16.364], [2.746, 6.542, 23.697], [3.945, 6.234, 15.656], [2.741, 1.288, 23.682], [0.994, 4.056, 21.939], [6.248, 6.539, 23.692], [7.987, 9.595, 15.488], [2.669, 0.067, 20.024], [4.491, 4.052, 21.929], [7.994, 2.583, 23.321], [9.743, 3.732, 23.753], [2.03, 7.067, 19.72], [5.97, 10.262, 19.955], [0.991, 6.584, 21.743], [0.596, 8.046, 18.71], [4.51, 0.052, 17.669], [4.288, 6.407, 12.734], [6.14, 7.3, 11.341], [10.165, 5.02, 14.166], [9.888, 4.74, 19.547], [6.354, 2.285, 16.753], [8.289, 7.493, 18.632], [4.905, 7.908, 14.674], [7.802, 10.248, 17.526], [7.45, 4.882, 17.577], [4.206, 1.766, 14.979], [8.64, 3.646, 12.541], [6.478, 3.808, 15.607], [4.264, 9.776, 19.404], [5.672, 1.149, 13.982], [9.002, 1.973, 13.561], [6.267, 8.185, 13.101], [10.478, 1.385, 16.334], [2.133, 6.158, 17.706], [2.165, 1.318, 13.04], [9.555, 8.509, 16.577]]}, "structure_after_r2SCAN": {"cell_angstrom": [10.5, 10.5, 29.0], "elements": "Si O O Si O O Si O O O O O O O O O O O Si Si O Si O O O O Si Si O O Si O O Si Si O Si O Si Si O O O O Si Si O O O O O O O Si Si O O O Si Si Si O O Si O O O Si O O O Si O O O O Hf O O O O Hf O O O O Hf O O O O O O Hf O Hf O O Hf O O O O Hf Hf Hf Hf Hf O Hf Hf Hf Hf O Hf Hf Hf O Hf O O O O Hf O Hf O O O O O O O O O O Hf O O Hf O Hf O O O O O Ce Ce O O O Ce O O O O Ce Ga Ga Ga O Ga O O O", "tags": "0010011010001101100100001001101110110010011110000110110111001001011101011112112111121122221212222122122211212111212211221112211122121222112221121111111111111111111111", "positions_angstrom": [[9.808, 4.388, 6.042], [6.827, 3.411, 7.836], [0.053, 2.947, 14.133], [0.954, 9.727, 6.49], [6.502, 7.398, 5.494], [4.963, 6.645, 9.809], [2.988, 4.534, 9.335], [2.878, 5.903, 8.398], [8.23, 7.596, 9.825], [0.759, 0.532, 5.504], [5.803, 4.938, 6.046], [9.678, 7.114, 7.498], [8.208, 5.906, 11.434], [5.048, 9.667, 10.287], [9.866, 4.404, 7.657], [3.12, 8.421, 9.164], [2.657, 9.667, 11.403], [4.779, 7.23, 7.331], [6.358, 0.833, 6.478], [8.929, 10.265, 11.064], [8.28, 4.0, 5.648], [10.03, 7.358, 5.934], [0.396, 3.266, 5.549], [7.738, 0.859, 7.376], [6.65, 4.05, 10.405], [0.888, 8.255, 5.808], [6.811, 3.658, 6.24], [10.398, 8.16, 13.401], [10.317, 6.853, 12.351], [4.859, 0.7, 7.194], [10.423, 4.624, 9.166], [8.933, 8.636, 13.856], [5.271, 1.004, 12.15], [3.263, 0.778, 7.628], [5.874, 3.225, 9.162], [3.335, 4.713, 10.918], [3.914, 7.117, 8.674], [10.159, 9.804, 7.512], [5.937, 0.471, 10.816], [6.037, 6.415, 6.689], [4.265, 3.652, 8.655], [4.115, 3.825, 13.45], [5.955, 1.667, 9.694], [1.439, 4.001, 9.25], [3.406, 4.997, 12.548], [0.844, 1.93, 6.354], [7.196, 6.24, 7.848], [6.655, 10.052, 5.496], [10.175, 5.834, 5.368], [3.446, 9.72, 13.974], [10.378, 6.143, 9.849], [2.39, 1.992, 6.917], [9.658, 8.784, 11.215], [3.436, 9.749, 10.024], [7.415, 8.677, 5.891], [9.348, 0.777, 12.203], [9.304, 3.833, 10.038], [3.162, 0.65, 9.245], [9.21, 0.554, 8.023], [8.287, 7.394, 8.266], [2.282, 10.191, 12.886], [6.299, 2.237, 5.633], [8.869, 8.301, 5.246], [9.477, 7.062, 10.907], [10.222, 1.77, 7.554], [8.086, 5.189, 14.884], [7.293, 10.1, 11.069], [8.158, 4.263, 11.095], [7.6, 8.695, 7.533], [9.186, 0.422, 9.607], [2.43, 9.941, 7.158], [3.134, 5.218, 16.594], [4.778, 2.148, 18.976], [0.94, 9.378, 13.264], [2.577, 5.008, 19.856], [6.134, 8.788, 23.532], [8.189, 6.496, 16.736], [10.144, 5.773, 16.584], [2.636, 8.79, 23.534], [9.1, 0.747, 15.047], [1.43, 2.624, 18.728], [0.856, 7.615, 16.557], [4.263, 4.491, 17.474], [4.381, 6.385, 21.529], [7.719, 2.204, 18.964], [1.685, 1.367, 15.723], [4.379, 2.387, 23.106], [9.632, 6.349, 23.49], [0.882, 9.109, 21.72], [2.632, 3.535, 23.543], [1.875, 4.714, 13.158], [6.13, 1.094, 23.476], [6.055, 10.066, 14.823], [2.633, 10.224, 22.0], [0.875, 1.139, 21.52], [6.134, 10.225, 22.003], [4.378, 1.134, 21.52], [6.057, 4.7, 19.881], [9.634, 10.229, 22.006], [9.634, 8.792, 23.538], [9.865, 2.987, 16.873], [4.384, 9.107, 21.714], [7.883, 1.138, 21.524], [4.384, 7.641, 23.11], [0.502, 4.148, 17.856], [7.846, 4.066, 19.23], [0.88, 2.387, 23.11], [4.312, 3.911, 19.411], [6.127, 3.536, 23.533], [3.215, 0.115, 15.936], [0.928, 0.848, 19.394], [6.29, 0.991, 18.309], [7.885, 7.641, 23.111], [9.726, 10.285, 19.929], [6.131, 4.975, 22.009], [2.631, 4.976, 22.016], [9.128, 9.104, 18.431], [6.79, 7.675, 15.759], [0.883, 7.643, 23.115], [9.631, 1.096, 23.481], [0.551, 7.189, 14.584], [3.48, 7.911, 19.215], [2.08, 4.138, 15.964], [9.633, 4.979, 22.017], [7.886, 6.387, 21.528], [2.382, 2.807, 14.199], [0.153, 0.122, 17.623], [7.056, 2.274, 14.041], [7.883, 3.861, 21.723], [7.887, 9.11, 21.718], [2.398, 8.795, 16.205], [2.633, 6.348, 23.486], [3.92, 6.168, 15.556], [2.628, 1.094, 23.471], [0.882, 3.862, 21.728], [6.136, 6.345, 23.481], [7.946, 9.554, 15.374], [2.573, -0.126, 19.794], [4.378, 3.858, 21.718], [7.881, 2.389, 23.11], [9.63, 3.538, 23.542], [1.93, 6.936, 19.582], [5.884, 10.097, 19.748], [0.879, 6.39, 21.532], [0.484, 7.927, 18.587], [4.449, -0.144, 17.469], [4.258, 6.412, 12.72], [6.155, 7.279, 11.306], [10.126, 5.002, 14.108], [9.779, 4.622, 19.42], [6.26, 2.179, 16.59], [8.169, 7.365, 18.487], [4.865, 7.892, 14.646], [7.708, 10.14, 17.378], [7.348, 4.78, 17.409], [4.11, 1.71, 14.901], [8.598, 3.626, 12.5], [6.358, 3.765, 15.508], [4.188, 9.586, 19.217], [5.588, 1.118, 13.917], [8.93, 1.969, 13.497], [6.268, 8.116, 13.044], [10.38, 1.341, 16.244], [2.05, 6.083, 17.545], [2.126, 1.286, 12.935], [9.443, 8.395, 16.441]]}, "run_times": ["melt and quench of 2 cells with the learned potential PET-MAD, 64 runs (166 atoms): 2,570 to 5,156 s each on 4 vCPUs (AMD EPYC, Intel Xeon).", "r²SCAN relaxation, 128 runs (166 atoms): 388 to 4,850 s each on 16 vCPUs (AMD EPYC, Intel Xeon).", "HSE06 single point, 4 runs (166 atoms): 879 to 1,239 s each on 16 vCPUs (AMD EPYC, Intel Xeon)."]}